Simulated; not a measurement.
{"fragment": "CH", "formula": "CH", "covered_by": "Si*, 18 in the cell, or 15.4 a nm²", "face": "CoSi(100)", "about": "Part of a network of reactions for the thermal atomic layer deposition of CoSi on itself. The slab was cut from the crystal at rev-vdW-DF2's lattice (a = 4.419 Å), and is 7.5 Å thick, with its lowest 50% of atoms held and Co and Si outermost. In rev-vdW-DF2 it had the lowest surface energy, by only 1 to 3%, of 29 endings of 6 low-index faces that aren't polar, each in its smallest cell, at chemical potentials midway between those of the film's equilibria with its two neighbouring solids. In rev-vdW-DF2's tests of this slab with Cl, CO and an adatom, a finer k-mesh than the energies' moved an energy of adsorption by up to 0.008 eV (0.5%), a wider cell (where the site was the same) by 0.005 eV (0.3%), and more held layers by 0.01 eV (0.7%), where the percentages are of those energies' mean size. The clean slab has no moment in rev-vdW-DF2, but r²SCAN+rVV10 has a magnetic state that is 20 meV an atom lower, which isn't used.", "method": "Plane-wave PAW DFT in our DFT code. rev-vdW-DF2 made the structures and vibrations, from starts that learned potentials proposed, and r²SCAN+rVV10, optB88-vdW and RPBE are single points on those structures. optB88-vdW is close kin to rev-vdW-DF2, so their agreement shows little. RPBE has no dispersion, so it binds large fragments too weakly, to the slab and to each other. A star marks what is adsorbed. Energies are electronic, with no zero-point energy unless they say so. PET-MAD ran with D3 dispersion. The slab is Co48Si48, with its lowest 48 atoms held, in a cell of 1.17 nm² by 25 Å, with a dipole correction. Its k-mesh is 2×2 shifted for structures and 3×3 for energies, which are extrapolated from a Gaussian smearing of 0.2 eV. Each energy had a search for lower electronic states. rev-vdW-DF2's also tested for a magnet, and the other methods have spin only where it found one. In a bond or a structure the slab's atoms are marked (s) and the layer's (l), and z is from the slab's highest atom under the layer alone. Atoms count as bonded within 1.22 times the sum of their covalent radii plus 0.1 Å, and hollows of different stacking aren't told apart. Wavenumbers are with the slab held still, so by the reduced mass the stretch of a bond to one of its atoms is too low, by up to about half where that atom is much the lighter. The layer is held still too, so the stretch of a heavy atom's bond to one of its light atoms can be several times too low. The layer serves as the surface. Its atoms stay near their places in the lowest arrangement found in which all touch the slab, and none of the slab's moves by over about 1.8 Å. Each energy is taken against that layer alone. Whatever the equation names is added to the whole layer. Whether such a layer would form, or last at a process's temperature, isn't tested here.", "the_layer_alone_in_rev-vdW-DF2": {"copies_by_their_bonds": {"Si to 1 Co and 1 Si": 10, "Si to 1 Co and 2 Si": 2, "Si to 2 Co and 2 Si": 2, "Si to 2 Co and 3 Si": 2, "Si to 2 Co and 1 Si": 1, "Si to 1 Co": 1}, "contacts_of_bonding_length_between_copies": {"Si–Si": 27}}, "known_errors": ["Against 9 binding energies of H, O and small molecules on Ru, Rh and Ir, derived from measurements, the mean absolute error was 0.33 eV (29% of the mean size) in rev-vdW-DF2, 0.49 (43%) in r²SCAN+rVV10, 0.33 (29%) in optB88-vdW and 0.29 (25%) in RPBE. In rev-vdW-DF2, all of them were too strong. RPBE's error is mostly that of NH₃ and two alkanes, which it binds too weakly or not at all. In rev-vdW-DF2, 7 differences between them of over 0.2 eV (0.61 on average) were 25% off, and 100% had the right sign. So rev-vdW-DF2 missed our pass mark (0.2 eV and 25%, with differences under 50% off and 85% right in sign). Trends between faces are barely tested. No measured case had a halogen, a precursor or a large ligand, or was on Mo or a compound.", "That check is of clean faces. Among spectators only two values were checked, water's binding among O on Ru and CO's barrier to burning among O on Rh (with 0.44 of a layer, against the measured 0.5), and the mean absolute error was 0.18 eV (20% of the mean size) in rev-vdW-DF2, 0.33 (37%) in r²SCAN+rVV10, 0.18 (21%) in optB88-vdW and 0.27 (30%) in RPBE. These are too few for a pass.", "A lower arrangement may exist. A fragment that is no step's reactant has seldom had such a start.", "Of 161 random states and tops on covered faces, a search twice as long from another seed found one lower by over 0.1 eV for 29 (18%), by 1.12 eV at most, and only a higher one for 25. It found one for 1 of the 2 that had none.", "In 14 random cases with no spin in the narrower cells, VASP's r²SCAN+rVV10 gave the saddles' heights over their two ends within 0.008 eV of this program's on average (1.0% of their mean size), and 0.04 eV at worst."], "search": "The learned potential PET-MAD relaxed 32 starts, and then 16 changes to the lowest. Another learned potential relaxed the lowest again, with more starts. DFT relaxed 3 of the proposed structures.", "reaction": "CH4(g) → CH* + 1.5 H2(g)", "its_energy_eV": {"covered": {"rev-vdW-DF2": 0.4, "r²SCAN+rVV10": 0.34, "optB88-vdW": 0.35, "RPBE": 0.76, "range": "0.42 eV, 91% of their mean size (0.06 eV without RPBE)", "signs": "agree"}, "clean": {"rev-vdW-DF2": 1.26, "r²SCAN+rVV10": 1.24, "optB88-vdW": 1.26, "RPBE": 1.71}}, "rise_from_the_clean_face_eV": {"rev-vdW-DF2": -0.86, "r²SCAN+rVV10": -0.9, "optB88-vdW": -0.92, "RPBE": -0.95, "range": "0.09 eV, 10% of their mean size (0.06 eV without RPBE)", "signs": "agree"}, "in_rev-vdW-DF2": {"bonded": "C to 3 Si", "bonded_on_the_clean_face": "C to 2 Co and 2 Si", "bonds_to_the_slab_Å": {"C1–Si(l)": [1.89, 1.9, 1.98]}, "own_bonds_Å": {"C1–H2": 1.1}, "bader_charge_e": -1.88, "bader_charges_e": {"C1": -1.93, "H2": 0.06}, "work_function_eV": {"the_layer_alone": 4.58, "with_it": 4.38}, "wavenumbers_cm-1": "466 526 613 859 887 2989", "structure_Å": "C1 0.00 0.00 2.63; H2 0.18 -0.07 3.71; Si(l) -1.43 -0.80 1.69; Si(l) -0.25 1.66 1.73; Si(l) 1.60 -0.58 1.62"}, "run_times": ["a search for a fragment's layers with the learned potential PET-MAD (120 atoms): 4,148 s on 16 vCPUs (AMD EPYC).", "anneals by molecular dynamics, and relaxations with a learned potential, and not DFT (114 atoms): 152 s on one shared H100.", "relaxations with a learned potential, and not DFT, 2 runs (114 to 116 atoms): 2 to 12 s each on one shared H100.", "rev-vdW-DF2 relaxation of a slab in our DFT code, 8 runs (114 to 116 atoms): 94 to 194 s each on 16 vCPUs (AMD EPYC, Intel Xeon).", "rev-vdW-DF2 single point on a slab in our DFT code, with a search for lower electronic states, 4 runs (114 to 116 atoms): 40 to 1,040 s each on 16 vCPUs (AMD EPYC, Intel Xeon).", "a search for a fragment's poses with the learned potential PET-MAD (116 atoms): 237 s on 16 vCPUs (AMD EPYC).", "r²SCAN+rVV10 single point on a slab in our DFT code, with a search for lower electronic states, 2 runs (114 to 116 atoms): 155 to 251 s each on 16 vCPUs (AMD EPYC, Intel Xeon).", "optB88-vdW single point on a slab in our DFT code, with a search for lower electronic states, 2 runs (114 to 116 atoms): 52 to 145 s each on 16 vCPUs (AMD EPYC, Intel Xeon).", "RPBE single point on a slab in our DFT code, with a search for lower electronic states, 2 runs (114 to 116 atoms): 122 to 149 s each on 16 vCPUs (Intel Xeon).", "rev-vdW-DF2 force constants of an adsorbate by finite differences in our DFT code (116 atoms): 217 s on 16 vCPUs (AMD EPYC)."]}